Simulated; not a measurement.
{"formula": "MnNi8", "space_group": "I4/mmm", "property": "electric field gradients and quadrupole couplings", "method": {"name": "r²SCAN", "program": "our DFT code", "known_error": "In our tests on 74 crystals, none a known magnet or with a U, 83 quadrupole couplings lay typically 10% from the measured ones, but small ones can be far off, and in four salts with nearly degenerate d orbitals Fe's Mössbauer splittings were mostly 1.6 to 3 times too large."}, "notes": ["The gradients are for atoms at rest. Vzz is the tensor's principal value of largest size. A coupling is the size of eQVzz/h, for the isotope's tabulated quadrupole moment Q (Stone, IAEA, INDC(NDS)-0833, 2021). A site's number counts its element's sites in the structure's order.", "The gradients are those of the magnetic state, whose order, uneven filling of the orbitals or slight distortion can give a site a gradient or an asymmetry that the structure's symmetry forbids. Where it makes a site's atoms differ, the largest is given. An NQR line leaves out the hyperfine field of that order, which would split it.", "The remaining notes are on the crystal's structure and ground state.", "r²SCAN can give a metal moments that are too large, or that the real one lacks, and can choose the wrong order."], "caution": "Some of these results are doubtful; see the notes after them.", "structure": {"cell": {"a": 7.45, "c": 3.503}, "sites": [["Mn", "2a", 0, 0, 0], ["Ni", "8h", 0.3315, 0.3315, 0], ["Ni", "8i", 0.3353, 0, 0]], "relaxed_in": "r²SCAN", "starting_structure": "a calculated one from the Alexandria database"}, "values": {"sites": {"Mn": {"Vzz_1e21_V_per_m2": -0.07, "asymmetry": 0.0, "Vzz_axis": "along c", "isotope": "55Mn", "quadrupole_coupling_size_MHz": 0.541, "highest_NQR_line_MHz": 0.162}, "Ni1": {"Vzz_1e21_V_per_m2": 2.45, "asymmetry": 0.3, "isotope": "61Ni", "quadrupole_coupling_size_MHz": 9.59, "highest_NQR_line_MHz": 4.87}, "Ni2": {"Vzz_1e21_V_per_m2": 1.72, "asymmetry": 0.88, "isotope": "61Ni", "quadrupole_coupling_size_MHz": 6.73, "highest_NQR_line_MHz": 3.78}}}, "ground_state": {"method": "r²SCAN", "program": "our DFT code", "energy_above_hull_meV_per_atom": 12, "magnetic_order": "ferromagnetic"}, "notes_on_the_results": {"notes": ["At Mn, a coarser mesh of k-points changes the gradient by 20%.", "By Löwdin's projections, Mn's d orbitals hold 5.73 electrons, and dxy + dx²−y² − (dxz + dyz)/2 − dz² is 0.00, with z along the axis of Vzz. These counts move charge from anions to cations, so they compare only between sites with like neighbours, and to about 0.03 electron. A positive imbalance makes Vzz more positive, but uneven p orbitals, which aren't counted, often outweigh it.", "The gradient at Ni1 and Ni2 is less sure than the known error says. In our repeats of gradients over 0.3 × 10²¹ V/m² that passed our other checks, our DFT code's and VASP's sizes differed by over a quarter at 17 of 48 sites of Ni and 12 of 44 of Ir, against 4% of all others.", "At Ni1 and Ni2, a coarser mesh of k-points may change the gradient by up to a quarter, or by 0.04 × 10²¹ V/m² where it is small.", "Where the asymmetry is near 1, Vzz's sign and axis say little."]}, "run_times": {"this_property": ["Our DFT code, r²SCAN single point with electric field gradients, 2 runs (9 atoms, spin-polarised): 44 s (2,187 k-points) and 69 s (3,993 k-points) on 16 vCPUs (AMD EPYC).", "Our DFT code, r²SCAN single point (9 atoms, 1,029 k-points, spin-polarised): 1.9 min on 4 vCPUs (AMD EPYC).", "Together these used 38 vCPU-minutes."]}}